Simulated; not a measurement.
{"formula": "NdPO4", "space_group": "P2_1/c", "property": "relaxed structure and ground state", "method": {"name": "PBE+D3", "program": "our DFT code", "in_general": "The crystal is relaxed with density functional theory in our DFT code, a plane-wave PAW code, using PBE+D3, with spin. That is PBE, a GGA functional, with the D3(BJ) correction for dispersion forces. DFT starts from a learned potential's guess (PET-MAD or PET-OMat) where that lies near the starting structure, and from the starting structure too where the guess goes far. A few collinear magnetic orders are tried wherever a moment survives, and the relaxation keeps the starting symmetry unless such an order lowers it. All this is at 0 K, for perfectly ordered crystals, without zero-point energy, spin–orbit coupling or a Hubbard U.", "caveats": ["Holding 4f in the core can leave false steps in formation energy against La and Lu, which keep it in the valence. We haven't measured them in PBE+D3. A frozen 4f shell overstates the lanthanides' contraction. In our r²SCAN tests against measured cells, insulators' volumes were typically 2% too large with Pr or Nd and 1 to 2% too small with Dy to Tm, against 0.5% too large with Y, La or Lu.", "Our PAW files hold the 4f electrons of Nd in the core, as those of a trivalent ion, so its 4f moments and levels are left out unless a method treats that shell by name."]}, "notes": ["Nd is calculated as trivalent, with its 4f electrons held in the core, so their moment and levels are left out. Its PAW file is pslibrary's, regenerated by Quantum ESPRESSO 7.5's atomic code with an added f projector that was set by agreement with VASP.", "Holding 4f in the core can leave false steps in formation energy against La and Lu, which keep it in the valence. We haven't measured them in PBE+D3. A frozen 4f shell overstates the lanthanides' contraction. In our r²SCAN tests against measured cells, insulators' volumes were typically 2% too large with Pr or Nd and 1 to 2% too small with Dy to Tm, against 0.5% too large with Y, La or Lu."], "values": {"volume_Å3_per_atom": 12.34, "density_g_per_cm3": 5.37, "formation_energy_eV_per_atom": -3.037, "band_gap_eV": 5.76, "least_direct_gap_eV": 5.81, "magnetic_order_without_4f_moments": "none"}, "structure": {"cell": {"a": 6.422, "b": 6.995, "c": 8.162, "beta": 126.14}, "sites": [["Nd", "4e", 0.1833, 0.1572, 0.2821], ["P", "4e", 0.3102, 0.6617, 0.1975], ["O", "4e", 0.1176, 0.6668, 0.6181], ["O", "4e", 0.1904, 0.5043, 0.2515], ["O", "4e", 0.3376, 0.6035, 0.0276], ["O", "4e", 0.4108, 0.2113, 0.1233]], "relaxed_in": "PBE+D3", "starting_structure": "a measured one from the Crystallography Open Database", "before_relaxation": {"space_group": "P2_1/c", "cell": {"a": 6.405, "b": 6.95, "c": 8.123, "beta": 126.33}, "sites": [["Nd", "4e", 0.1823, 0.1581, 0.2818], ["P", "4e", 0.309, 0.6626, 0.1963], ["O", "4e", 0.1172, 0.6669, 0.6185], ["O", "4e", 0.1928, 0.5046, 0.2498], ["O", "4e", 0.3326, 0.604, 0.0253], ["O", "4e", 0.4122, 0.2153, 0.1249]]}}, "measured": ["Measured at an unlisted temperature: a = 6.405 Å, b = 6.950 Å, c = 8.123 Å and β = 126.33° (Ni et al., American Mineralogist 80, 21, 1995; COD 9001650). The relaxed volume is 1.6% larger. In the measured cell, the relaxed fractional coordinates put every atom within 0.03 Å of its measured place."], "notes_on_the_results": {"notes": ["Relaxed NdPO₄: space group P2_1/c, 24 atoms in the primitive cell, 12.34 Å³ per atom, 5.37 g/cm³", "Neighbours: Nd has 9 O at 2.44 to 2.79 Å [1 more O at 3.23 Å]. P has 4 O (1 at 1.54, 2 at 1.55 and 1 at 1.56 Å). O1 has 1 P at 1.56 Å and 3 Nd (1 at 2.54, 1 at 2.64 and 1 at 2.79 Å). O2 has 1 P at 1.55 Å and 2 Nd at 2.44 and 2.49 Å. O3 has 1 P at 1.55 Å and 2 Nd at 2.45 and 2.53 Å. O4 has 1 P at 1.54 Å and 2 Nd at 2.44 and 2.49 Å.", "Formation energy: −3.037 eV per atom, from double hcp Nd (space group P6_3/mmc), black P (space group Cmce; measured enthalpies start from red P or else from white P, which lies higher) and O₂ molecules.", "Magnetism: no moments survive from a start with parallel spins. Nd's 4f moment is left out, since its 4f electrons are held in the core.", "Band gap (PBE+D3): 5.76 eV, indirect, from the zone-boundary point k = (0.5, 0, 0) to Γ. The least direct gap is 5.81 eV, at Γ. Here k is in the reciprocal axes of the conventional cell."]}, "run_times": {"this_calculation": ["The learned potential PET-OMat, first guess at the structure, which DFT may not use (24 atoms): 10 s on 4 vCPUs (Intel Xeon).", "Our DFT code, PBE+D3 single point, 2 runs (24 atoms): 18 s (126 k-points) and 20 s (36 k-points, spin-polarised) on 4 vCPUs (AMD EPYC).", "Our DFT code, PBE+D3 relaxation (24 atoms, 36 k-points, 7 steps): 14 s on 16 vCPUs (AMD EPYC).", "Our DFT code, PBE+D3 single point with band energies (24 atoms, 36 k-points, bands at 99 k-points): 12 s on 16 vCPUs (AMD EPYC).", "Our DFT code, PBE+D3 single point with band energies (24 atoms, 36 k-points, bands at 11 k-points): 14 s on 4 vCPUs (AMD EPYC).", "s-dftd3, D3 dispersion energies at several volumes (24 atoms): 2 s on 4 vCPUs (AMD EPYC).", "Together these used 11 vCPU-minutes."]}}